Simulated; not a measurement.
{"formula": "In2NpBr4Cl2", "space_group": "C2/m", "property": "electric field gradients and quadrupole couplings", "method": {"name": "r²SCAN+U (U = 1 eV on Np)", "program": "dft", "known_error": "In our tests on 74 crystals, none a known magnet or with a U, 83 quadrupole couplings lay typically 10% from the measured ones, but small ones can be far off, and in four salts with nearly degenerate d orbitals Fe's Mössbauer splittings were mostly 1.6 to 3 times too large."}, "notes": ["The gradients are for atoms at rest. Vzz is the tensor's principal value of largest size. A coupling is the size of eQVzz/h, for the isotope's tabulated quadrupole moment Q (Stone, IAEA, INDC(NDS)-0833, 2021).", "Spin–orbit coupling is left out, which can move the gradients at and beside In and Np. In our tests it moved some heavy elements' by next to nothing, and Bi's in Bi₂Se₃ by over half.", "The gradients are those of the magnetic state, whose order, uneven filling of the orbitals or slight distortion can give a site a gradient or an asymmetry that the structure's symmetry forbids. Where it makes a site's atoms differ, the largest is given. An NQR line leaves out the hyperfine field of that order, which would split it.", "The remaining notes are on the crystal's structure and ground state.", "The ground state's moments on neptunium are the spins alone, without the orbital moments that spin–orbit coupling brings. The real moments on neptunium, and their order, may be quite different, or they may vanish.", "r²SCAN+U can choose the wrong magnetic order, or give one to a crystal that really has none."], "caution": "The crystal's structure or ground state is in some doubt; see the notes after the results.", "values": {"sites": {"In": {"Vzz_1e21_V_per_m2": -2.34, "asymmetry": 0.39, "isotope": "115In", "quadrupole_coupling_size_MHz": 43.7, "highest_NQR_line_MHz": 7.19}, "Np": {"Vzz_1e21_V_per_m2": null}, "Br": {"Vzz_1e21_V_per_m2": -8.06, "asymmetry": 0.64, "isotope": "79Br", "quadrupole_coupling_size_MHz": 60.2, "highest_NQR_line_MHz": 32.0}, "Cl": {"Vzz_1e21_V_per_m2": 6.15, "asymmetry": 0.33, "Vzz_axis": "towards a neighbouring Np", "isotope": "35Cl", "quadrupole_coupling_size_MHz": 12.1, "highest_NQR_line_MHz": 6.18}}}, "structure": {"cell": {"a": 12.825, "b": 7.688, "c": 6.521, "beta": 99.7}, "sites": [["In", "4i", 0.2985, 0, 0.7579], ["Np", "2a", 0, 0, 0], ["Br", "8j", 0.1083, 0.2519, 0.8117], ["Cl", "4i", 0.1536, 0, 0.3124]], "relaxed_in": "r²SCAN+U (U = 1 eV on Np)", "starting_structure": "a calculated one from the Alexandria database"}, "ground_state": {"method": "r²SCAN+U", "program": "dft", "energy_above_hull_meV_per_atom": 135, "magnetic_order": "ferromagnetic", "kind_of_order_is_decided_in_this_method": false}, "notes_on_the_results": {"notes": ["In 10²¹ V/m², Vzz comes out as −15.4 (asymmetry 0.53) at Np. That isn't given as a value, since the f shell may be partly filled, and this calculation can't be relied on for which of its orbitals are filled.", "By Löwdin's projections, Cl's p orbital along the axis of Vzz holds 1.69 electrons, and the two across it 1.84 each on average. These counts move charge from anions to cations, so they compare only between sites with like neighbours, and to about 0.03 electron. In our tests an imbalance of under 0.2 electron followed the gradient poorly.", "The remaining notes are on the crystal's structure and ground state.", "The magnetic order is undecided, since the lowest states are too close to rank with confidence.", "The gap depends on the order: in r²SCAN+U and on the same k-points, another state, with opposed spins and no net moment, has a gap that is 0.11 eV wider.", "The electrons with a U may settle in several states, and this is the lowest that a search found in this cell."]}, "run_times": {"this_property": ["r²SCAN+U single point with electric field gradients (9 atoms, 144 k-points, spin-polarised): 39 s on 16 vCPUs (Intel Xeon).", "r²SCAN+U single point (9 atoms, 144 k-points, spin-polarised): 30 s on 16 vCPUs (AMD EPYC).", "Together these used 18 vCPU-minutes."]}}